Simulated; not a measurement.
{"material": "BaZr₀.₂₅Sn₀.₇₅O₃/PbZrO₃ on Ba₀.₅Sr₀.₅HfO₃(001)", "family": "junctions of perovskite oxides", "design": {"substrate": "Ba0.5Sr0.5HfO3", "face": "001", "first": "BaZr0.25Sn0.75O3", "second": "PbZrO3"}, "junction": "BaZr₀.₂₅Sn₀.₇₅O₃/PbZrO₃ on Ba₀.₅Sr₀.₅HfO₃(001)", "structure": "perovskite", "substrate": "Ba₀.₅Sr₀.₅HfO₃", "face": "(001)", "method": {"program": "dft", "version": "0.2.0 for most permittivities and relaxations of superlattices", "settings": "PAW at 520 eV. Each layer is relaxed in r²SCAN as a strained bulk crystal. Its band edges are those of a dielectric-dependent hybrid, which is PBE0 with its share of exact exchange set once to the inverse of the layer's electronic permittivity in r²SCAN. r²SCAN adds the shifts from a finer k-mesh and from spin–orbit coupling. The potentials at the atoms of an r²SCAN superlattice line up the two layers, whose middles are held while the interfaces relax, and the barriers are the mean of its two interfaces'."}, "check_against_measurements": {"summary": "The barrier for holes was compared with five measured junctions (Schafranek et al., 2011; Treske et al., 2015; Baniecki et al., 2017; Kim et al., 2019; Hoffmann et al., 2026), which are too few for a verdict. Two of the five are photoemission values that their authors think 0.3 and 0.4 eV too small, and two more junctions were left out since laboratories disagree. Its mean error was 0.58 eV in a value, more than the measured values' mean size of 0.34 eV, and 0.43 eV in a change between two junctions, which beats predicting no change (0.73 eV) only through one of the five. Two barriers calculated as 1.1 eV were measured as 0.16 and 0.30 eV, and one calculated as −0.54 eV as 0.15 eV. HSE06, which hadn't been chosen beforehand, did better on the same five, with 0.37 eV in a value and 0.16 eV in a change. The barrier for electrons did worse than predicting no change, with a mean error of 1.2 eV on six junctions, whose values were derived from valence offsets and gaps, or from tunnelling fits that their authors call underestimates (Kim et al., 2017 and 2019; Cho et al., 2021). Alloys and the gaps are unchecked.", "properties": {"barrier for holes": {"bar": "missed, with too few cases, an error in a change of 0.43 eV, against a bar of 0.35 and 0.73 for predicting no change, and an error in a value of 0.58 eV, against a bar of 0.17", "least_change_taken_as_resolved": "0.75 eV"}}, "failed": {"barrier for electrons": "an error in a change of 0.83 eV, against a bar of 0.13 and 0.27 for predicting no change"}}, "warnings": "An alloy is one small ordered cell, the interfaces are undoped, and the atoms don't vibrate. Whether a layer could be grown, or would relax its strain, separate or take another structure, is untested. Each bulk layer keeps a centre of inversion, so a ferroelectric is calculated unpolarised. The superlattice's free planes can polarise. In five junctions with a titanate, barring their moves in the plane changed the r²SCAN line-up by up to 0.05 eV. Relaxed in the DFT code's r²SCAN, eleven alloys' lattice constants lay from 0.1% below to 0.8% above the interpolated ones, so an alloy's strains can be out by that much. Two B cations in equal amounts are in rock-salt order, whose gap may be far from a random alloy's. The layers share an AO plane at one interface and a BO₂ plane at the other, and the barriers are the mean of the two. Those planes leave no charge even where the cations' valences differ, so any electron gas is left out.", "definitions": "The barrier for electrons is the second layer's conduction edge less the first's, and that for holes is the first's valence edge less the second's. Of the four methods, the last is the result, and the only one that the check against measurements speaks of. The substrate only sets the lattice in the plane. Strain is positive under tension, against a lattice that in an alloy is interpolated linearly between calculated ones.", "barriers_from_the_first_layer_into_the_second_eV": {"r²SCAN": {"electrons": 0.565, "holes": -0.607}, "HSE06": {"electrons": 0.558, "holes": -0.969}, "dielectric-dependent hybrid": {"electrons": 0.385, "holes": -1.256}, "that hybrid with spin–orbit coupling": {"electrons": 0.04, "holes": -1.244}}, "calculated_alignment": "between straddling and staggered, as one barrier is under 0.1 eV", "layers": [{"material": "BaZr₀.₂₅Sn₀.₇₅O₃", "is_an_ordered_model_of_an_alloy": true, "strains_along_the_cell_vectors_in_the_plane_percent": [-0.41, -0.41], "principal_strains_in_the_plane_percent": [-0.41, -0.41], "strain_along_the_growth_percent": 0.22, "mean_bonds_A": {"Zr–O": 2.088, "Sn–O": 2.065}, "mean_B_O_B_angles_degrees": {"in the plane": 179.9, "across the plane": 179.9}, "electronic_permittivity_r2scan": 4.27, "share_of_exact_exchange": 0.234, "orbitals_of_the_edges_r2scan": {"valence": {"O 2p": 1.0}, "conduction": {"O 2s": 0.211, "O 2p": 0.181, "Zr 5s": 0.027, "Zr 4d": 0.008, "Sn 5s": 0.501, "Ba 5s": 0.009, "Ba 6s": 0.058}}, "gap_eV": {"r²SCAN": 3.172, "HSE06": 4.126, "dielectric-dependent hybrid": 4.707, "that hybrid with spin–orbit coupling": 4.709}, "structure_before_relaxing_A": {"symbols": ["O", "O", "O", "O", "O", "O", "O", "O", "O", "O", "O", "O", "Zr", "Sn", "Sn", "Sn", "Ba", "Ba", "Ba", "Ba"], "cell": [[5.844, 0.0, 0.0], [0.0, 5.844, 0.0], [0.0, 0.0, 8.319433]], "positions": [[1.3149, 1.6071, -0.207976], [4.2369, 1.3149, 0.207976], [1.6071, 4.5291, -0.207976], [4.5291, 4.2369, 0.207976], [0.292214, 0.0, 2.079858], [2.629786, 2.922, 2.079858], [1.3149, 1.6071, 4.367692], [4.2369, 1.3149, 3.95174], [1.6071, 4.5291, 4.367692], [4.5291, 4.2369, 3.95174], [-0.292214, 0.0, 6.239574], [3.214214, 2.922, 6.239574], [0.0, 0.0, 0.0], [2.922, 2.922, 0.0], [0.0, 0.0, 4.159716], [2.922, 2.922, 4.159716], [2.922, 0.0, 2.079858], [0.0, 2.922, 2.079858], [2.922, 0.0, 6.239574], [0.0, 2.922, 6.239574]]}, "structure_after_relaxing_A": {"symbols": ["O", "O", "O", "O", "O", "O", "O", "O", "O", "O", "O", "O", "Zr", "Sn", "Sn", "Sn", "Ba", "Ba", "Ba", "Ba"], "cell": [[5.844, 0.0, 0.0], [0.0, 5.844, 0.0], [-0.000104, -2e-06, 8.317489]], "positions": [[1.472076, 1.470711, 8.316996], [4.373283, 1.472182, 0.000979], [1.470613, 4.371816, 8.31651], [4.37182, 4.373287, 0.000493], [0.000917, -0.000271, 2.101336], [2.920828, 2.922363, 2.091817], [1.461348, 1.462652, 4.159319], [4.381284, 1.4614, 4.157626], [1.462612, 4.382598, 4.159863], [4.382548, 4.381346, 4.15817], [5.842979, 0.00027, 6.216153], [2.923068, 2.921635, 6.225672], [-0.0, 0.0, 0.0], [2.922, 2.922, 0.0], [-5.2e-05, -1e-06, 4.158744], [2.921948, 2.921999, 4.158744], [2.921909, -5.3e-05, 2.100641], [-1.1e-05, 2.922007, 2.100656], [2.921987, 5.1e-05, 6.216848], [-9.3e-05, 2.921992, 6.216832]]}}, {"material": "PbZrO₃", "is_an_ordered_model_of_an_alloy": false, "strains_along_the_cell_vectors_in_the_plane_percent": [-0.03, -0.03], "principal_strains_in_the_plane_percent": [-0.03, -0.03], "strain_along_the_growth_percent": -0.07, "mean_bonds_A": {"Zr–O": 2.107}, "mean_B_O_B_angles_degrees": {"in the plane": 157.3, "across the plane": 157.5}, "electronic_permittivity_r2scan": 5.93, "share_of_exact_exchange": 0.169, "orbitals_of_the_edges_r2scan": {"valence": {"O 2p": 0.764, "Pb 6s": 0.226, "Pb 6p": 0.005}, "conduction": {"O 2s": 0.129, "O 2p": 0.055, "Zr 4s": 0.01, "Zr 5s": 0.012, "Zr 4d": 0.188, "Pb 6p": 0.606}}, "gap_eV": {"r²SCAN": 3.129, "HSE06": 3.715, "dielectric-dependent hybrid": 3.836, "that hybrid with spin–orbit coupling": 3.505}, "structure_before_relaxing_A": {"symbols": ["O", "O", "O", "O", "O", "O", "O", "O", "O", "O", "O", "O", "Zr", "Zr", "Zr", "Zr", "Pb", "Pb", "Pb", "Pb"], "cell": [[5.844, 0.0, 0.0], [0.0, 5.844, 0.0], [0.0, 0.0, 8.268697]], "positions": [[1.3149, 1.6071, -0.20673], [4.2369, 1.3149, 0.20673], [1.6071, 4.5291, -0.20673], [4.5291, 4.2369, 0.20673], [0.292183, 0.0, 2.067174], [2.629817, 2.922, 2.067174], [1.3149, 1.6071, 4.341078], [4.2369, 1.3149, 3.927619], [1.6071, 4.5291, 4.341078], [4.5291, 4.2369, 3.927619], [-0.292183, 0.0, 6.201523], [3.214183, 2.922, 6.201523], [0.0, 0.0, 0.0], [2.922, 2.922, 0.0], [0.0, 0.0, 4.134349], [2.922, 2.922, 4.134349], [2.922, 0.0, 2.067174], [0.0, 2.922, 2.067174], [2.922, 0.0, 6.201523], [0.0, 2.922, 6.201523]]}, "structure_after_relaxing_A": {"symbols": ["O", "O", "O", "O", "O", "O", "O", "O", "O", "O", "O", "O", "Zr", "Zr", "Zr", "Zr", "Pb", "Pb", "Pb", "Pb"], "cell": [[5.844, 0.0, 0.0], [0.0, 5.844, 0.0], [0.0, 0.0, 8.26107]], "positions": [[1.266491, 1.653438, 7.949734], [4.188491, 1.268562, 0.311336], [1.655509, 4.575438, 7.949734], [4.577509, 4.190562, 0.311336], [0.408998, 0.046405, 2.065267], [2.513002, 2.968405, 2.065267], [1.266491, 1.653438, 4.44187], [4.188491, 1.268562, 3.819199], [1.655509, 4.575438, 4.44187], [4.577509, 4.190562, 3.819199], [5.435002, -0.046405, 6.195802], [3.330998, 2.875595, 6.195802], [-0.0, -0.0, 0.0], [2.922, 2.922, 0.0], [0.0, 0.0, 4.130535], [2.922, 2.922, 4.130535], [2.964161, -0.073857, 2.065267], [-0.042161, 2.848143, 2.065267], [2.879839, 0.073857, 6.195802], [0.042161, 2.995857, 6.195802]]}}], "superlattice": {"thicknesses_A": {"BaZr₀.₂₅Sn₀.₇₅O₃": 22.9, "PbZrO₃": 26.8}, "atoms_held": [1, 3, 6, 8, 11, 14, 17, 20, 23, 26, 29, 31, 34, 36, 39, 42, 45, 48, 51, 53, 56, 59, 63, 66, 70, 73, 76, 79, 82, 85, 89, 92, 95, 98, 102, 105, 108, 111, 115, 118], "structure_before_relaxing_A": {"symbols": ["O", "O", "O", "O", "O", "O", "O", "O", "O", "O", "O", "O", "O", "O", "O", "O", "O", "O", "O", "O", "O", "O", "O", "O", "O", "O", "O", "O", "O", "O", "O", "O", "O", "Zr", "Zr", "Zr", "Sn", "Sn", "Sn", "Sn", "Sn", "Sn", "Sn", "Sn", "Ba", "Ba", "Ba", "Ba", "Ba", "Ba", "Ba", "Ba", "Ba", "Ba", "Ba", "O", "O", "O", "O", "O", "O", "O", "O", "O", "O", "O", "O", "O", "O", "O", "O", "O", "O", "O", "O", "O", "O", "O", "O", "O", "O", "O", "O", "O", "O", "O", "O", "O", "O", "O", "O", "O", "O", "O", "Zr", "Zr", "Zr", "Zr", "Zr", "Zr", "Zr", "Zr", "Zr", "Zr", "Zr", "Zr", "Zr", "Pb", "Pb", "Pb", "Pb", "Pb", "Pb", "Pb", "Pb", "Pb", "Pb", "Pb", "Pb", "Pb"], "cell": [[5.844, 0.0, 0.0], [0.0, 5.844, 0.0], [-0.000286, -6e-06, 49.721572]], "positions": [[1.471894, 1.470707, 49.721079], [1.472076, 1.470711, 8.316996], [1.471972, 1.470709, 16.634485], [4.373179, 1.47218, 8.318468], [4.373075, 1.472178, 16.635957], [1.470431, 4.371812, 49.720593], [1.470613, 4.371816, 8.31651], [1.470509, 4.371814, 16.633999], [4.371716, 4.373285, 8.317982], [4.371612, 4.373283, 16.635471], [0.000917, 5.843729, 2.101336], [0.000813, 5.843727, 10.418825], [0.000709, 5.843725, 18.736314], [2.920828, 2.922363, 2.091817], [2.920724, 2.922361, 10.409306], [2.92062, 2.922359, 18.726795], [1.461348, 1.462652, 4.159319], [1.461244, 1.46265, 12.476808], [1.46114, 1.462648, 20.794297], [4.381284, 1.4614, 4.157626], [4.38118, 1.461398, 12.475115], [4.381076, 1.461396, 20.792604], [1.462612, 4.382598, 4.159863], [1.462508, 4.382596, 12.477352], [1.462404, 4.382594, 20.794841], [4.382548, 4.381346, 4.15817], [4.382444, 4.381344, 12.475659], [4.38234, 4.381342, 20.793148], [5.842979, 0.00027, 6.216153], [5.842875, 0.000268, 14.533642], [2.923068, 2.921635, 6.225672], [2.922964, 2.921633, 14.543161], [2.92286, 2.921631, 22.86065], [0.0, -0.0, 0.0], [5.843896, 5.843998, 8.317489], [5.843792, 5.843996, 16.634978], [2.921896, 2.921998, 8.317489], [2.921792, 2.921996, 16.634978], [5.843948, 5.843999, 4.158744], [5.843844, 5.843997, 12.476233], [5.84374, 5.843995, 20.793722], [2.921948, 2.921999, 4.158744], [2.921844, 2.921997, 12.476233], [2.92174, 2.921995, 20.793722], [2.921909, 5.843947, 2.100641], [2.921805, 5.843945, 10.41813], [2.921701, 5.843943, 18.735619], [-1.1e-05, 2.922007, 2.100656], [5.843885, 2.922005, 10.418145], [5.843781, 2.922003, 18.735634], [2.921987, 5.1e-05, 6.216848], [2.921883, 4.9e-05, 14.534337], [5.843907, 2.921992, 6.216832], [5.843803, 2.92199, 14.534321], [5.843699, 2.921988, 22.85181], [1.266205, 1.653432, 24.627027], [1.266205, 1.653432, 32.888097], [1.266205, 1.653432, 41.149167], [4.188205, 1.268556, 25.249699], [4.188205, 1.268556, 33.510769], [4.188205, 1.268556, 41.771839], [4.188491, 1.268562, 0.311336], [1.655223, 4.575432, 24.627027], [1.655223, 4.575432, 32.888097], [1.655223, 4.575432, 41.149167], [4.577223, 4.190556, 25.249699], [4.577223, 4.190556, 33.510769], [4.577223, 4.190556, 41.771839], [4.577509, 4.190562, 0.311336], [0.408712, 0.0464, 27.00363], [0.408712, 0.0464, 35.2647], [0.408712, 0.0464, 43.52577], [2.512716, 2.9684, 27.00363], [2.512716, 2.9684, 35.2647], [2.512716, 2.9684, 43.52577], [1.266205, 1.653432, 29.380233], [1.266205, 1.653432, 37.641303], [1.266205, 1.653432, 45.902373], [4.188205, 1.268556, 28.757562], [4.188205, 1.268556, 37.018632], [4.188205, 1.268556, 45.279702], [1.655223, 4.575432, 29.380233], [1.655223, 4.575432, 37.641303], [1.655223, 4.575432, 45.902373], [4.577223, 4.190556, 28.757562], [4.577223, 4.190556, 37.018632], [4.577223, 4.190556, 45.279702], [5.434716, 5.79759, 22.873095], [5.434716, 5.79759, 31.134165], [5.434716, 5.79759, 39.395235], [5.434716, 5.79759, 47.656305], [3.330712, 2.87559, 31.134165], [3.330712, 2.87559, 39.395235], [3.330712, 2.87559, 47.656305], [5.843714, 5.843994, 24.938363], [5.843714, 5.843994, 33.199433], [5.843714, 5.843995, 41.460503], [2.921714, 2.921995, 24.938363], [2.921714, 2.921995, 33.199433], [2.921714, 2.921995, 41.460503], [2.922, 2.922, 0.0], [5.843714, 5.843995, 29.068898], [5.843714, 5.843995, 37.329968], [5.843714, -5e-06, 45.591038], [2.921714, 2.921995, 29.068898], [2.921714, 2.921995, 37.329968], [2.921714, 2.921994, 45.591038], [2.963875, 5.770138, 27.00363], [2.963875, 5.770138, 35.2647], [2.963875, 5.770138, 43.52577], [5.801553, 2.848138, 27.00363], [5.801553, 2.848138, 35.2647], [5.801553, 2.848138, 43.52577], [2.879553, 0.073852, 22.873095], [2.879553, 0.073852, 31.134165], [2.879553, 0.073852, 39.395235], [2.879553, 0.073852, 47.656305], [0.041875, 2.995852, 31.134165], [0.041875, 2.995852, 39.395235], [0.041875, 2.995852, 47.656305]]}, "structure_after_relaxing_A": {"symbols": ["O", "O", "O", "O", "O", "O", "O", "O", "O", "O", "O", "O", "O", "O", "O", "O", "O", "O", "O", "O", "O", "O", "O", "O", "O", "O", "O", "O", "O", "O", "O", "O", "O", "Zr", "Zr", "Zr", "Sn", "Sn", "Sn", "Sn", "Sn", "Sn", "Sn", "Sn", "Ba", "Ba", "Ba", "Ba", "Ba", "Ba", "Ba", "Ba", "Ba", "Ba", "Ba", "O", "O", "O", "O", "O", "O", "O", "O", "O", "O", "O", "O", "O", "O", "O", "O", "O", "O", "O", "O", "O", "O", "O", "O", "O", "O", "O", "O", "O", "O", "O", "O", "O", "O", "O", "O", "O", "O", "O", "Zr", "Zr", "Zr", "Zr", "Zr", "Zr", "Zr", "Zr", "Zr", "Zr", "Zr", "Zr", "Zr", "Pb", "Pb", "Pb", "Pb", "Pb", "Pb", "Pb", "Pb", "Pb", "Pb", "Pb", "Pb", "Pb"], "cell": [[5.844, 0.0, 0.0], [0.0, 5.844, 0.0], [-0.000286, -6e-06, 49.721572]], "positions": [[1.318278, 1.605284, 49.657601], [1.472076, 1.470711, 8.316996], [1.473001, 1.469711, 16.615139], [4.373179, 1.47218, 8.318468], [4.375909, 1.476067, 16.650182], [1.60251, 4.527474, 49.65843], [1.470613, 4.371816, 8.31651], [1.469708, 4.371638, 16.613881], [4.371716, 4.373285, 8.317982], [4.369557, 4.374876, 16.641978], [0.05969, 5.85011, 2.12623], [0.000813, 5.843727, 10.418825], [0.044491, 5.835983, 18.72641], [2.861696, 2.927984, 2.128], [2.920724, 2.922361, 10.409306], [2.871218, 2.928968, 18.714709], [1.488669, 1.433788, 4.214162], [1.461244, 1.46265, 12.476808], [1.447313, 1.48223, 20.801122], [4.404887, 1.484134, 4.158976], [4.38118, 1.461398, 12.475115], [4.409997, 1.486524, 20.718418], [1.433693, 4.354898, 4.21427], [1.462508, 4.382596, 12.477352], [1.506707, 4.424406, 20.854384], [4.359423, 4.404978, 4.159055], [4.382444, 4.381344, 12.475659], [4.40382, 4.36703, 20.703194], [5.826303, 0.000648, 6.229344], [5.842875, 0.000268, 14.533642], [2.941464, 2.922179, 6.239631], [2.922964, 2.921633, 14.543161], [2.995421, 3.064238, 22.822615], [-0.00456, 0.03633, 0.019688], [5.843896, 5.843998, 8.317489], [5.848226, 5.843296, 16.628397], [2.921896, 2.921998, 8.317489], [2.91932, 2.922172, 16.626451], [5.847794, 5.843675, 4.177562], [5.843844, 5.843997, 12.476233], [5.81969, 5.848648, 20.778194], [2.917503, 2.921606, 4.18497], [2.921844, 2.921997, 12.476233], [2.934166, 2.89984, 20.770616], [2.920187, 5.843938, 2.147211], [2.921805, 5.843945, 10.41813], [2.920557, 5.840782, 18.732438], [0.001199, 2.921939, 2.147086], [5.843885, 2.922005, 10.418145], [5.844592, 2.920839, 18.708444], [2.9236, -0.001, 6.230244], [2.921883, 4.9e-05, 14.534337], [5.842413, 2.920973, 6.230287], [5.843803, 2.92199, 14.534321], [5.816008, 2.900269, 22.799014], [1.275754, 1.657006, 24.853442], [1.266205, 1.653432, 32.888097], [1.318021, 1.593648, 41.144509], [4.244709, 1.301889, 25.007777], [4.188205, 1.268556, 33.510769], [4.180633, 1.246994, 41.700795], [4.186465, 1.259512, 0.128458], [1.747223, 4.639586, 24.756645], [1.655223, 4.575432, 32.888097], [1.60342, 4.515691, 41.144006], [4.636553, 4.150299, 25.079517], [4.577223, 4.190556, 33.510769], [4.584699, 4.169089, 41.700797], [4.579159, 4.181592, 0.128419], [0.358608, -0.20377, 26.994393], [0.408712, 0.0464, 35.2647], [0.254751, -0.171193, 43.527601], [2.655764, 3.149296, 26.996543], [2.512716, 2.9684, 35.2647], [2.666633, 2.751776, 43.527804], [1.295095, 1.64095, 29.296607], [1.266205, 1.653432, 37.641303], [1.322261, 1.596095, 45.837791], [4.221172, 1.290115, 28.821532], [4.188205, 1.268556, 37.018632], [4.145273, 1.197154, 45.426331], [1.701711, 4.603454, 29.335986], [1.655223, 4.575432, 37.641303], [1.598735, 4.518362, 45.837767], [4.636871, 4.151668, 28.832803], [4.577223, 4.190556, 37.018632], [4.619775, 4.119013, 45.42639], [5.88323, 5.805218, 22.826901], [5.487727, 5.699907, 31.127815], [5.434716, 5.79759, 39.395235], [5.50514, 5.697021, 47.662967], [3.332369, 3.000222, 31.136933], [3.330712, 2.87559, 39.395235], [3.259764, 2.774833, 47.663683], [5.824426, 5.84969, 24.927044], [5.843714, 5.843994, 33.199433], [5.836857, 0.046165, 41.435067], [2.90283, 2.856876, 24.92845], [2.921714, 2.921995, 33.199433], [2.928485, 2.968168, 41.435393], [2.925803, 2.95848, 0.022975], [5.807401, 5.88257, 29.074257], [5.843714, 5.843995, 37.329968], [5.878226, 0.074351, 45.599358], [2.933567, 2.891377, 29.087155], [2.921714, 2.921995, 37.329968], [2.886611, 2.996479, 45.600023], [2.771143, 5.601111, 26.940237], [2.963875, 5.770138, 35.2647], [2.977529, 6.124685, 43.545518], [5.777468, 3.048071, 26.994433], [5.801553, 2.848138, 35.2647], [5.787661, 3.202877, 43.545425], [2.706004, -0.231727, 22.777375], [2.837418, -0.033073, 31.117097], [2.879553, 0.073852, 39.395235], [3.018074, 0.287411, 47.682061], [-0.010068, 3.083701, 31.103076], [0.041875, 2.995852, 39.395235], [-0.0986, 3.208156, 47.681647]]}}, "run_times": ["r²SCAN relaxation of a strained layer in the DFT code, 4 runs (20 atoms): 49 to 70 s each on 16 vCPUs (AMD EPYC, Intel Xeon).", "r²SCAN bands and permittivity of a strained layer in the DFT code, 2 runs (20 atoms): 71 to 257 s each on 16 vCPUs (AMD EPYC, Intel Xeon).", "r²SCAN, HSE06, dielectric-dependent hybrid and spin–orbit levels of a strained layer in the DFT code, 2 runs (20 atoms): 293 to 317 s each on 16 vCPUs (Intel Xeon).", "r²SCAN relaxation of the superlattice (120 atoms): 522 s on 16 vCPUs (Intel Xeon)."]}